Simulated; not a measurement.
{"property": "hyperfine couplings of a paramagnetic defect, as ESR and ENDOR would see them", "host": "crystalline InGaZnO₄, with Ga and Zn ordered in rows", "formula": "InGaZnO4", "defect": "F on a site of O next to an interstitial F", "symbol": "F_O–F_i", "charge": 2, "spin_S": "1", "lies_on": "site 1 of O's 4 kinds (2 Ga and 2 Zn at a mean 1.99 Å in the crystal)", "method": "Every coupling is calculated by DFT, and not measured, in the plane-wave PAW program VASP 6.6.1 (a patched build), with the tensors as in Szász, Hornos, Marsman and Gali (Phys. Rev. B 88, 075202). Each is under its method's name: the screened hybrid HSE06; DD-PBE0, an unscreened hybrid with a share of 1/ε∞ = 0.247 of exact exchange (with ε∞ from r²SCAN in our DFT code); the meta-GGA r²SCAN; or the GGA PBEsol. With less exact exchange a trapped carrier tends to spread further. The cell has 168 sites, on r²SCAN's lattice from our DFT code, with the Γ point alone, a cutoff of 405 eV and the PAW files F, Ga_d_GW, In_d, O and Zn_GW. The starting structure and the spin came from an earlier search over sites, shapes and spins, in r²SCAN and HSE06 in our DFT code. HSE06 relaxed it at that spin, aiming at forces under 0.05 eV/Å. Each method was then made self-consistent at that one structure and spin, from HSE06's orbitals. The contact term includes VASP's perturbative term for the core's polarisation at F and O, which VASP finds with a GGA's potential in every method. It leaves out the frozen core's polarisation at Ga, In and Zn. No zero-field splitting is given, since this method can't give one for spins on heavier atoms or on separate anions. The calculation is scalar-relativistic, with no spin–orbit coupling, and so has no g shift and no orbital term. It has no vibrations either. Nuclear spins, moments and abundances are from EasySpin's table, after Stone (IAEA INDC(NDS)-0658 and 0650). For Zn the quadrupole moment is from Stone's later table (INDC(NDS)-0833).", "lab_check": "For nuclei other than transition-metal guests' own, the method passed its check against 73 measured couplings of 45 centres: HSE06's median error in a coupling's size was 7%, with 65 within 30%. DD-PBE0's was 7%, r²SCAN's 10% and PBEsol's 19%. HSE06's median error in 16 measured quadrupole couplings' sizes was 8%, and 58 of 71 centres had the point group of their source's model. Signs weren't checked, and many of the measured values were read from abstracts or from others' tables. Another 8 measured centres have no finished calculation.", "known_error": "In tests in HSE06 on a few centres, the largest coupling of the atom with the most spin changed by up to 7% in a cell twice as large (5 centres, in SiC, AlN, Si₃N₄ and HfO₂), by up to 3% with a higher cutoff and finer grids (9 centres), and by under 1% when relaxed further (10). In the first two of those tests, weaker couplings changed by up to 11% and 6%. All of those were at the Γ point. For five more centres in smaller cells of InGaZnO₄, In₂O₃ and ZnO, three of them at a mean-value point, the higher cutoff and finer grids changed none by over 4%. In narrower gaps the spin reaches further, and the errors are larger: for Se⁺ in Si, in PBEsol, 512 sites on a mesh changed the nearest Si's coupling by about 20%, and a weaker one by over a factor of two. Each PAW file was tested on a few small radicals or free ions, against all-electron X2C in PySCF in the same functional, with the coupling's operator by our own code. Each isotope below has VASP's error in a for the worst test with s-like spin, and for the worst with pure p or d spin, whose a comes from polarisation alone, where there was such a test. Those errors are percentages of the all-electron HSE06 value, and a positive one lies on the side away from zero. With p or d spin, much of r²SCAN's and PBEsol's difference from HSE06 in a is this error in the core's treatment, so b and the atoms' spins compare the functionals more fairly. The field gradients weren't tested in that way. Quadrupole couplings of B, Zn, Ga, Ge and In may be somewhat off. Searching 61 defects again, with three times the random moves, found a lower state at 7 of their 183 stable charges (4%).", "definitions": "Couplings are for H = S·A·I, with the state's whole spin S, and include the sign of the isotope's magnetic moment. The isotropic part a is the contact term. The axial part b is half of the dipolar principal value of largest size, so an axial tensor has a + 2b along its axis and a − b across it. At g = 2, 28.0 MHz splits a line by 1 mT. Vzz is the electric field gradient's principal value of largest size, and η is |Vxx − Vyy|/|Vzz|. In the methods other than HSE06, b and Vzz are from the principal values whose axes lie nearest to HSE06's. An atom's spin is the net spin, in electrons, of all the space that is nearer to it than to any other atom, so a vacancy's is shared among its neighbours. The parts by angular momentum are those within its PAW sphere, which misses much of a diffuse orbital and can take in some of a neighbour's. Places are in Å from the defect's middle. They and the axes are in the Cartesian frame of the primitive cell below. A small v is a vacancy.", "notes": ["The atom with the most spin lies 4.5 Å from the defect, so the defect's images in the next cells may have helped to set its place."], "structure_in_HSE06": {"in_words": "One F lies between the sites, with 1 Ga at 1.89 Å, 2 Zn at 2.00 to 2.03 Å, 1 F at 2.28 Å and 2 O at 2.35 to 2.38 Å. One F lies 0.37 Å from a 4-fold site of O, with 1 Ga at 1.84 Å, 2 Zn at 2.26 to 2.27 Å and 1 F at 2.28 Å. Those two atoms are 2.28 Å apart.", "atoms_as_element_x_y_z_spin": ["F 1.00 0.55 -0.03 0.02", "F -1.00 -0.55 0.03 0.00", "Ga -2.59 -1.48 0.08 0.00", "Ga 2.51 1.69 0.00 0.00", "Zn 1.08 -1.44 0.09 0.01", "Zn -0.68 1.69 0.09 0.00", "O 2.96 -0.67 -0.43 0.49", "O 0.97 2.91 -0.36 0.14", "O -2.35 -1.33 -2.03 0.00", "O -2.48 -1.42 2.00 0.00", "Ga -0.81 -0.45 -2.57 0.00", "O 2.57 1.54 1.92 0.01", "O 2.60 1.53 -2.04 0.00", "O 0.99 -1.35 2.06 0.01", "O 0.74 -1.39 -2.11 0.00", "O -0.69 1.56 2.06 0.00", "O -0.83 1.37 -2.10 0.00", "In -0.73 -0.40 3.01 0.00", "O 4.25 -1.34 -2.25 0.45", "O 0.98 4.41 -2.37 0.77"]}, "spin_on_all_atoms_by_element": {"HSE06": {"F": 0.02, "Ga": -0.03, "In": -0.01, "O": 2.01, "Zn": 0.01}, "DD-PBE0": {"F": 0.02, "Ga": -0.03, "In": -0.01, "O": 2.0, "Zn": 0.01}, "r²SCAN": {"F": 0.02, "Ga": -0.03, "In": -0.01, "O": 1.94, "Zn": 0.07}, "PBEsol": {"F": 0.02, "Ga": -0.01, "In": 0.0, "O": 1.86, "Zn": 0.13}}, "isotopes": {"¹⁹F": {"I": "1/2", "γ/2π_MHz/T": 40.078, "natural_abundance_percent": 100.0, "tests_on_radicals": {"with s-like spin": {"all_electron_a_in_HSE06_MHz": 999, "VASP's_error_percent": {"HSE06": -1, "r²SCAN": 7, "PBEsol": 0}}, "with pure p spin": {"all_electron_a_in_HSE06_MHz": 153, "VASP's_error_percent": {"HSE06": 32, "r²SCAN": 205, "PBEsol": 59}}, "VASP's_error_in_b_in_HSE06_percent": 1}}, "¹⁷O": {"I": "5/2", "γ/2π_MHz/T": -5.774, "Q_barn": -0.0256, "natural_abundance_percent": 0.038, "tests_on_radicals": {"with s-like spin": {"all_electron_a_in_HSE06_MHz": -275, "VASP's_error_percent": {"HSE06": 3, "r²SCAN": 15, "PBEsol": 6}}, "with pure p spin": {"all_electron_a_in_HSE06_MHz": -58.8, "VASP's_error_percent": {"HSE06": 5, "r²SCAN": 69, "PBEsol": 19}}, "VASP's_error_in_b_in_HSE06_percent": 2}}, "⁶⁹Ga": {"I": "3/2", "γ/2π_MHz/T": 10.248, "Q_barn": 0.171, "natural_abundance_percent": 60.108, "tests_on_radicals": {"with s-like spin": {"all_electron_a_in_HSE06_MHz": 1783, "VASP's_error_percent": {"HSE06": -1, "r²SCAN": -3, "PBEsol": 0}}, "with pure p spin": {"all_electron_a_in_HSE06_MHz": -310, "VASP's_error_percent": {"HSE06": 22, "r²SCAN": 31, "PBEsol": 5}}, "VASP's_error_in_b_in_HSE06_percent": -2}}, "⁶⁷Zn": {"I": "5/2", "γ/2π_MHz/T": 2.669, "Q_barn": 0.122, "natural_abundance_percent": 4.1, "tests_on_radicals": {"with s-like spin": {"all_electron_a_in_HSE06_MHz": 577, "VASP's_error_percent": {"HSE06": -2, "r²SCAN": -1, "PBEsol": 0}}, "VASP's_error_in_b_in_HSE06_percent": 3}}, "¹¹⁵In": {"I": "9/2", "γ/2π_MHz/T": 9.386, "Q_barn": 0.77, "natural_abundance_percent": 95.71, "tests_on_radicals": {"with s-like spin": {"all_electron_a_in_HSE06_MHz": 3007, "VASP's_error_percent": {"HSE06": -3, "r²SCAN": 0, "PBEsol": 1}}, "with pure p spin": {"all_electron_a_in_HSE06_MHz": -489, "VASP's_error_percent": {"HSE06": -3, "r²SCAN": 2, "PBEsol": -2}}, "VASP's_error_in_b_in_HSE06_percent": 0}}}, "about_the_shells": "No symmetry was imposed on the runs. The approximate point group has those of the crystal's operations that keep the nearby atoms within 0.07 Å (0.2 Å in a flexible network, if its bonds match), and the main spins and their couplings within 15%, in HSE06 or on a mesh if one was run. Spins and tensors are averaged over it, since the supercell and its k-point often have less symmetry than the defect. Where they split like nuclei by more than that, the group found is too low. A shell is the nuclei of one element that lie about as far from the defect's middle and whose principal values match within about 5% of the largest, by symmetry or by chance. Its values are their mean, and its place, neighbours and axis are those of one of them. Only the defect's own atoms, those with the most spin and the most strongly coupled are given, and none that lies nearly as close to the defect's image in the next cell. The values are for one frozen structure, whose spin can be gathered on fewer atoms than ESR finds. A real centre that hops or tunnels between like distortions shows their average, and one on another of the host's sites may differ.", "approximate_point_group": "C1", "shells": [{"nucleus": "¹⁹F", "count": 1, "role": "the defect's own", "place_Å": "1.00 0.55 -0.03", "from_the_nearest_atom_with_the_most_spin_Å": 4.51, "neighbours": "1 Ga at 1.89 Å and 2 Zn at 2.00 to 2.03 Å", "spin_on_each_atom": {"HSE06": 0.018, "DD-PBE0": 0.018, "r²SCAN": 0.02, "PBEsol": 0.021}, "spin_in_its_sphere_in_HSE06": {"p": 0.018}, "isotropic_a_MHz": {"HSE06": 13.1, "DD-PBE0": 13.3, "r²SCAN": 7.03, "PBEsol": -3.31}, "core's_part_of_a_in_HSE06_MHz": -13.5, "axial_b_MHz": {"HSE06": 17.3, "DD-PBE0": 17.2, "r²SCAN": 18.6, "PBEsol": 17.4}, "principal_values_in_HSE06_MHz": [47.7, -8.06, -0.32], "axis_of_b_in_HSE06": "0.72 -0.70 0.02"}, {"nucleus": "¹⁹F", "count": 1, "role": "the defect's own", "place_Å": "-1.00 -0.55 0.03", "from_the_nearest_atom_with_the_most_spin_Å": 5.86, "neighbours": "1 Ga at 1.84 Å", "spin_on_each_atom": {"HSE06": 0.001, "DD-PBE0": 0.001, "r²SCAN": 0.001, "PBEsol": 0.002}, "spin_in_its_sphere_in_HSE06": {"p": 0.001}, "isotropic_a_MHz": {"HSE06": -0.59, "DD-PBE0": -0.77, "r²SCAN": 0.05, "PBEsol": -0.27}, "core's_part_of_a_in_HSE06_MHz": -0.57, "axial_b_MHz": {"HSE06": -0.68, "DD-PBE0": -0.69, "r²SCAN": -0.99, "PBEsol": -1.21}, "principal_values_in_HSE06_MHz": [-1.95, 0.47, -0.28], "axis_of_b_in_HSE06": "0.36 -0.10 0.93"}, {"nucleus": "¹⁷O", "count": 1, "role": "the one with the most spin in HSE06", "place_Å": "0.98 4.41 -2.37", "neighbours": "1 Ga at 1.94 Å and 2 Zn at 2.05 Å", "spin_on_each_atom": {"HSE06": 0.765, "DD-PBE0": 0.766, "r²SCAN": 0.619, "PBEsol": 0.452}, "spin_in_its_sphere_in_HSE06": {"s": 0.012, "p": 0.634}, "isotropic_a_MHz": {"HSE06": -26.6, "DD-PBE0": -26.0, "r²SCAN": -41.2, "PBEsol": -11.0}, "core's_part_of_a_in_HSE06_MHz": 50.9, "axial_b_MHz": {"HSE06": -59.1, "DD-PBE0": -59.3, "r²SCAN": -48.5, "PBEsol": -34.4}, "principal_values_in_HSE06_MHz": [-145, 32.7, 32.4], "axis_of_b_in_HSE06": "0.05 -0.31 0.95", "quadrupole_coupling_eQVzz/h_MHz": {"HSE06": -11.7, "DD-PBE0": -11.7, "r²SCAN": -8.79, "PBEsol": -5.38}, "η_in_HSE06": 0.26}, {"nucleus": "¹⁷O", "count": 1, "place_Å": "4.25 -1.33 -2.25", "from_the_nearest_atom_with_the_most_spin_Å": 6.61, "neighbours": "1 Ga at 1.90 Å and 2 Zn at 2.00 Å", "spin_on_each_atom": {"HSE06": 0.448, "DD-PBE0": 0.447, "r²SCAN": 0.406, "PBEsol": 0.358}, "spin_in_its_sphere_in_HSE06": {"s": 0.012, "p": 0.386}, "isotropic_a_MHz": {"HSE06": -34.0, "DD-PBE0": -33.7, "r²SCAN": -40.3, "PBEsol": -20.8}, "core's_part_of_a_in_HSE06_MHz": 31.4, "axial_b_MHz": {"HSE06": -36.5, "DD-PBE0": -36.5, "r²SCAN": -32.9, "PBEsol": -28.1}, "principal_values_in_HSE06_MHz": [-107, 2.61, 2.3], "axis_of_b_in_HSE06": "-0.45 0.29 0.84", "quadrupole_coupling_eQVzz/h_MHz": {"HSE06": -6.42, "DD-PBE0": -6.43, "r²SCAN": -5.61, "PBEsol": -4.66}, "η_in_HSE06": 0.59}, {"nucleus": "¹⁷O", "count": 1, "place_Å": "2.96 -0.67 -0.43", "from_the_nearest_atom_with_the_most_spin_Å": 5.79, "neighbours": "1 Ga at 1.82 Å and 2 Zn at 2.10 to 2.13 Å", "spin_on_each_atom": {"HSE06": 0.49, "DD-PBE0": 0.491, "r²SCAN": 0.446, "PBEsol": 0.395}, "spin_in_its_sphere_in_HSE06": {"s": 0.01, "p": 0.422}, "isotropic_a_MHz": {"HSE06": -24.3, "DD-PBE0": -23.6, "r²SCAN": -35.4, "PBEsol": -15.5}, "core's_part_of_a_in_HSE06_MHz": 34.4, "axial_b_MHz": {"HSE06": -39.6, "DD-PBE0": -39.7, "r²SCAN": -35.7, "PBEsol": -30.3}, "principal_values_in_HSE06_MHz": [-103, 15.4, 15.2], "axis_of_b_in_HSE06": "-0.49 0.27 0.83", "quadrupole_coupling_eQVzz/h_MHz": {"HSE06": -7.22, "DD-PBE0": -7.24, "r²SCAN": -6.03, "PBEsol": -4.75}, "η_in_HSE06": 0.42}, {"nucleus": "⁶⁹Ga", "count": 1, "place_Å": "2.65 5.39 -2.39", "from_the_nearest_atom_with_the_most_spin_Å": 1.94, "neighbours": "5 O at 1.87 to 2.07 Å", "spin_on_each_atom": {"HSE06": -0.009, "DD-PBE0": -0.009, "r²SCAN": -0.008, "PBEsol": -0.004}, "spin_in_its_sphere_in_HSE06": {"s": -0.004, "p": -0.008}, "isotropic_a_MHz": {"HSE06": -35.9, "DD-PBE0": -35.6, "r²SCAN": -33.5, "PBEsol": -25.5}, "axial_b_MHz": {"HSE06": 0.41, "DD-PBE0": 0.41, "r²SCAN": 0.41, "PBEsol": 0.25}, "principal_values_in_HSE06_MHz": [-36.6, -36.0, -35.1], "quadrupole_coupling_eQVzz/h_MHz": {"HSE06": 19.7, "DD-PBE0": 19.8, "r²SCAN": 16.3, "PBEsol": 13.6}, "η_in_HSE06": 0.63}, {"nucleus": "⁶⁷Zn", "count": 1, "place_Å": "2.50 -0.41 -2.49", "from_the_nearest_atom_with_the_most_spin_Å": 5.05, "neighbours": "5 O at 1.96 to 2.13 Å", "spin_on_each_atom": {"HSE06": 0.0, "DD-PBE0": 0.0, "r²SCAN": 0.013, "PBEsol": 0.022}, "spin_in_its_sphere_in_HSE06": {"s": -0.007, "p": -0.007, "d": 0.013}, "isotropic_a_MHz": {"HSE06": -13.8, "DD-PBE0": -13.8, "r²SCAN": -12.4, "PBEsol": -8.83}, "axial_b_MHz": {"HSE06": 0.68, "DD-PBE0": 0.69, "r²SCAN": 1.21, "PBEsol": 1.54}, "principal_values_in_HSE06_MHz": [-15.0, -13.9, -12.4], "quadrupole_coupling_eQVzz/h_MHz": {"HSE06": -9.81, "DD-PBE0": -9.84, "r²SCAN": -8.16, "PBEsol": -7.37}, "η_in_HSE06": 0.18}, {"nucleus": "¹¹⁵In", "count": 1, "place_Å": "0.90 4.35 -5.45", "from_the_nearest_atom_with_the_most_spin_Å": 3.08, "neighbours": "6 O at 2.15 to 2.24 Å", "spin_on_each_atom": {"HSE06": -0.003, "DD-PBE0": -0.003, "r²SCAN": -0.002, "PBEsol": -0.001}, "spin_in_its_sphere_in_HSE06": {"s": -0.001, "p": -0.002}, "isotropic_a_MHz": {"HSE06": -8.09, "DD-PBE0": -7.84, "r²SCAN": -8.62, "PBEsol": -10.5}, "axial_b_MHz": {"HSE06": -0.32, "DD-PBE0": -0.32, "r²SCAN": -0.21, "PBEsol": -0.15}, "principal_values_in_HSE06_MHz": [-8.73, -7.94, -7.6], "axis_of_b_in_HSE06": "0.26 0.32 0.91", "quadrupole_coupling_eQVzz/h_MHz": {"HSE06": 188, "DD-PBE0": 188, "r²SCAN": 180, "PBEsol": 182}, "η_in_HSE06": 0.52}], "agreement_between_methods": {"about": "Each is against HSE06. The overlap is 1 − Σ|s − s′|/Σ(|s| + |s′|) over all atoms, and is 1 where their spins are the same. The counts and the mean are over the shells above that have a principal value of 5 MHz or more in HSE06, and the mean is of the changes' sizes, in the principal value whose axis lies nearest to that of HSE06's largest. DD-PBE0 has nearly HSE06's share of exact exchange in this host, so their agreement is little test.", "DD-PBE0": {"overlap_of_the_atoms'_spins": 1.0, "shells_with_the_same_sign_of_a": "7 of 7", "same_strongest_shell": true, "mean_change_in_the_largest_principal_value_percent": 1}, "r²SCAN": {"overlap_of_the_atoms'_spins": 0.89, "shells_with_the_same_sign_of_a": "7 of 7", "same_strongest_shell": true, "mean_change_in_the_largest_principal_value_percent": 4}, "PBEsol": {"overlap_of_the_atoms'_spins": 0.76, "shells_with_the_same_sign_of_a": "6 of 7", "same_strongest_shell": true, "mean_change_in_the_largest_principal_value_percent": 30}}, "host_crystal": {"space_group": "P2/m", "primitive_cell_Å": ["6.6346 0.0248 0.0275", "-1.6479 2.8543 0.0000", "1.6985 0.9806 8.6074"], "supercell_matrix": [[-2, -3, 1], [0, 3, -1], [-1, -3, -1]], "nearest_image_Å": 13.2}, "run_times": ["a rough start in PBEsol or PBEsol+U, an HSE06 relaxation, and the couplings in HSE06 and then in the three other methods, in VASP (169 atoms): 10,643 s on 32 vCPUs (AMD EPYC)."]}